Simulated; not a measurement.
{"material": "Hf0.5Zr0.5O2 with Y on 6.25% of the cation sites, compensating vacancies on 1.56% of the O sites and uncompensated vacancies on 3.12% of the O sites, stress-free", "wanted": "its permittivity, stiffness and piezoelectric constants", "series": ["Hf0.5Zr0.5O2 with 2 Y on cation sites, 1 anion vacancy and n uncompensated anion vacancies, in a cell of 32 formula units, stress-free: the number n changes", "Hf0.5Zr0.5O2 with 2 X on cation sites, 1 anion vacancy and 2 uncompensated anion vacancies, in a cell of 32 formula units, stress-free: the element X changes", "Fluorite oxides with 2 Y on cation sites, 1 anion vacancy and 2 uncompensated anion vacancies, in a cell of 32 formula units, stress-free: the host changes"], "method": "Plane-wave PAW DFT in our DFT code, at 0 K, in a neutral periodic cell of 32 formula units, Hf15Zr15Y2O61, with a smooth cutoff centred at 570 eV (510 in HSE06). Structures were searched with the learned potential PET-MAD, and relaxed on the forces of r²SCAN+rVV10. The cations are in one fixed quasi-random arrangement. Vacancies and guest anions are on the lowest sites that a search of each stress-free phase found. The search for the tetragonal phase leans against forms in which Hf and Zr lose their eighth bond, so such a form can lie lower. The cell's edges are relaxed and its angles held, but for the monoclinic one. Values in r²SCAN, PBEsol, LDA and HSE06 are each relaxed again in that functional, on its own lattice. Gaps are between the last filled and the first empty level on four k-points that include Γ, after a search for lower electronic states. Optical permittivities and Born charges are by perturbation theory, on k-points that our DFT code refines. The ions' harmonic response, the stiffness and the Berry phases are by finite differences on the k-point (¼, ¼, ¼), and in HSE06 on those four points.", "definitions": "Permittivities are relative and at fixed strain, stiffnesses are at fixed field, and piezoelectric constants are the proper ones. All are those of one domain, with no part from moving walls, hopping defects or a change of phase. Axes 1, 2 and 3 are x, y and z, which lie along or near each cell's a, b and c. In the polar phase a is the long axis, and c points along the polarisation as counted from the fluorite structure. The tetragonal phase has a cell like the fluorite's, and its fourfold axis is that of its largest shift, which is usually a. d33f is along c, with the plane across it clamped. A mean is a third of the trace. The effective polar frequency is that at which one vibration with all the Born charges' strength would give the ions' part of the permittivity. The shifts are means along axis 3, for a field or a strain along it, and linearity is tested only there. Coordinations are Hoppe's effective ones.", "known_errors": ["Mean errors of r²SCAN+rVV10 against measurements at room temperature, with marks that were set beforehand: monoclinic and polar fluorites' static permittivity, 17% on 4 values (mark 25%); bulk yttria-stabilised zirconia's static permittivity, 21% on 4 values (mark 20%) and 44% on 1 change with doping, which misses; doped tetragonal and cubic films' static permittivity, 41% on 6 values (mark 25%), which misses; yttria-stabilised zirconia's optical permittivity, 9% on 1 value (mark 10%).", "For HfO2 and its alloys alone, the sizes were off by these amounts: static permittivity −31 to +145% (8 values).", "For ZrO2 and its alloys alone, the sizes were off by these amounts: static permittivity −11 to +27% (6 values); optical permittivity +9% (1 value).", "Laboratories differ by up to about half on these permittivities. Stiffnesses, piezoelectric constants, strained films and uncompensated vacancies weren't checked against measurements.", "Against denser k-meshes, in one or two doped cells, the semilocal permittivities, stiffnesses and e33 moved by 0.2% at most, and the shears' e by under 2%, but the one k-point splits tetragonal HfO2's two equal principal values by up to 6%.", "In 16 polar cells VASP, along our DFT code's patterns of shifts, differed on average by 2.9% in the ions' part of ε33, 3.7% in e33 and 0.6% in C33.", "In 3 doped hafnias, the standard deviation between two or three quasi-random arrangements was 0 to 2% in the monoclinic phase's mean static permittivity, 1 to 5% in the polar one's, 18 to 39% in the tetragonal one's and 7 to 43% in e33.", "In 5 doped zirconias, the standard deviation between two or three quasi-random arrangements was 0 to 1% in the monoclinic phase's mean static permittivity, 1 to 10% in the polar one's, 2 to 7% in the tetragonal one's and 3 to 32% in e33."], "doubts": ["Some of these results are doubtful; see the notes after them."], "phases": {"polar orthorhombic (Pca2₁)": {"mean_static_permittivity": {"PBEsol": 24.8, "LDA": 23.7, "HSE06": 23.2}, "static_permittivity_11_22_33": {"PBEsol": [21.4, 26.3, 26.8], "LDA": [20.3, 24.9, 25.9], "HSE06": [19.8, 24.2, 25.6]}, "mean_optical_permittivity": {"PBEsol": 5.78, "LDA": 5.82, "HSE06": 4.83}, "e33_C_per_m2": {"PBEsol": -1.62, "LDA": -1.88, "HSE06": -1.36}, "e31_C_per_m2": {"PBEsol": -1.07, "LDA": -0.74, "HSE06": -1.36}, "e32_C_per_m2": {"PBEsol": -1.43, "LDA": -1.43, "HSE06": -1.34}, "e15_C_per_m2": {"PBEsol": -0.18, "LDA": -0.09, "HSE06": -0.24}, "e24_C_per_m2": {"PBEsol": 0.65, "LDA": 0.69, "HSE06": 0.53}, "d33_pm_per_V": {"PBEsol": -3.6, "LDA": -4.8, "HSE06": -2.3}, "d31_pm_per_V": {"PBEsol": -0.8, "LDA": 0.9, "HSE06": -2.6}, "d32_pm_per_V": {"PBEsol": -2.5, "LDA": -2.6, "HSE06": -1.8}, "d15_pm_per_V": {"PBEsol": -2.4, "HSE06": -3.3}, "d24_pm_per_V": {"PBEsol": 8.4, "LDA": 8.5, "HSE06": 6.4}, "d33f_pm_per_V": {"PBEsol": -4.78, "LDA": -5.41, "HSE06": -3.62}, "C11_C22_C33_GPa": {"PBEsol": [345, 355, 342], "LDA": [376, 372, 350], "HSE06": [334, 382, 375]}, "C23_C13_C12_GPa": {"PBEsol": [122, 114, 143], "LDA": [129, 131, 161], "HSE06": [127, 103, 134]}, "C44_C55_C66_GPa": {"PBEsol": [78, 75, 108], "LDA": [82, 82, 116], "HSE06": [84, 71, 109]}, "Hill_bulk_and_shear_moduli_GPa": {"PBEsol": [200, 95], "LDA": [215, 99], "HSE06": [201, 99]}, "gap_eV": {"PBEsol": 1.07, "LDA": 1.0, "HSE06": 2.01}, "lattice_constants_A": {"PBEsol": [5.251, 5.047, 5.069], "LDA": [5.206, 5.009, 5.026], "HSE06": [5.265, 5.059, 5.087]}}, "tetragonal (P4₂/nmc)": {"mean_static_permittivity": {"PBEsol": 41.9, "LDA": 37.2, "HSE06": 40.4}, "static_permittivity's_principal_values": {"PBEsol": [23.0, 50.6, 52.0], "LDA": [23.3, 41.1, 47.2], "HSE06": [21.2, 48.8, 51.4]}, "mean_optical_permittivity": {"PBEsol": 5.75, "LDA": 5.81, "HSE06": 4.84}, "gap_eV": {"PBEsol": 0.95, "LDA": 0.95, "HSE06": 1.9}, "lattice_constants_A": {"PBEsol": [5.147, 5.072, 5.074], "LDA": [5.088, 5.03, 5.034], "HSE06": [5.167, 5.082, 5.084]}, "share_of_Hf_and_Zr_with_eight_bonds_of_those_that_vacancies_allow": {"PBEsol": 0.91, "LDA": 1.0, "HSE06": 0.91}}, "monoclinic (P2₁/c)": {"mean_static_permittivity": {"PBEsol": 20.6, "LDA": 19.7, "HSE06": 18.6}, "static_permittivity's_principal_values": {"PBEsol": [18.5, 21.1, 22.1], "LDA": [17.5, 20.4, 21.1], "HSE06": [16.9, 18.7, 20.2]}, "mean_optical_permittivity": {"PBEsol": 5.71, "LDA": 5.77, "HSE06": 4.74}, "gap_eV": {"PBEsol": 0.58, "LDA": 0.53, "HSE06": 1.33}, "lattice_constants_A": {"PBEsol": [5.291, 5.136, 5.2], "LDA": [5.239, 5.093, 5.166], "HSE06": [5.325, 5.163, 5.191]}}}, "changes": {"from": "Hf0.5Zr0.5O2 with Y on 6.25% of the cation sites and compensating vacancies on 1.56% of the O sites, stress-free", "the polar phase's mean static permittivity": {"PBEsol": 0.6, "LDA": 0.9, "HSE06": 0.5, "methods_agree_on_the_sign": "yes"}, "the polar phase's e33, in C/m²": {"PBEsol": -0.3, "LDA": -0.36, "HSE06": -0.17, "methods_agree_on_the_sign": "yes"}, "the polar phase's d33 with its plane clamped, in pm/V": {"PBEsol": -1.14, "LDA": -1.38, "HSE06": -0.59, "methods_agree_on_the_sign": "yes"}, "the tetragonal phase's mean static permittivity": {"PBEsol": -7.1, "HSE06": -9.7, "methods_agree_on_the_sign": "yes"}, "the monoclinic phase's mean static permittivity": {"PBEsol": 1.6, "LDA": 1.7, "HSE06": 0.8, "methods_agree_on_the_sign": "yes"}}, "notes_on_the_results": {"doubts": ["In PBEsol and LDA the monoclinic phase's gap is under 0.6 eV, where a functional's error in the gap can weigh heavily on the responses."]}, "run_times": ["one phase's search with PET-MAD, and its r²SCAN+rVV10 relaxations in our DFT code, 3 runs (95 atoms): 742 to 1,183 s each on 4 vCPUs (AMD EPYC).", "one phase's search with PET-MAD, and its r²SCAN+rVV10 relaxations in our DFT code, 3 runs (95 atoms): 990 to 1,375 s each on 8 vCPUs (AMD EPYC).", "r²SCAN+rVV10 single points in our DFT code with a vacancy on each distinct site, and relaxations with steps from PET-MAD, 6 runs (93 to 94 atoms): 2,258 to 2,780 s each on 8 vCPUs (AMD EPYC).", "r²SCAN+rVV10 relaxations and responses to fields and strains, for 3 phases, in our DFT code (93 atoms): 203 s on one H200.", "the phases relaxed again in r²SCAN, in our DFT code, with steps from PET-MAD (93 atoms): 481 s on 8 vCPUs (AMD EPYC).", "r²SCAN relaxations and responses to fields and strains, for 3 phases, in our DFT code (93 atoms): 135 s on one H200.", "the phases relaxed again in PBEsol, in our DFT code, with steps from PET-MAD (93 atoms): 423 s on 8 vCPUs (AMD EPYC).", "PBEsol relaxations and responses to fields and strains, for 3 phases, in our DFT code (93 atoms): 120 s on one H200.", "the phases relaxed again in LDA, in our DFT code, with steps from PET-MAD (93 atoms): 570 s on 8 vCPUs (AMD EPYC).", "LDA relaxations and responses to fields and strains, for 3 phases, in our DFT code (93 atoms): 93 s on one H200.", "HSE06 relaxations and responses to fields and strains, for 3 phases, in our DFT code (93 atoms): 527 s on one H200."]}